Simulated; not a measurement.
{"material": "amorphous Sc₀.₈Y₀.₂O₁.₅ on GaN", "family": "amorphous insulators on GaN and silicon carbide", "design": {"channel": "GaN", "host": "Sc", "guest": "Y", "share": 0.2, "nitrogen": 0}, "what": "one periodic stack of amorphous Sc₀.₈Y₀.₂O₁.₅ and GaN(0001), with two interfaces", "formula": "Ga120Sc35Y9H18N120O75", "method": "Quenched from the melt with the learned potential PET-MAD, and partly relaxed in r²SCAN with the channel's inner planes held. The barriers use this stack's line-up, HSE06 edges for the channel, and dielectric-dependent PBE0 edges for the vibrating glass. The channel is two mirrored halves, whose backs are capped with hydrogen and face each other across a gap.", "check_against_measurements": {"summary": "Barriers for holes were compared with 18 photoemission values from three groups, mostly of simple oxides on GaN. A change of insulator within one group's values was 0.63 eV off, against 1.03 eV for predicting no change, but among the metal oxides alone it was hardly better than predicting no change. Barriers for electrons failed the same check (1.6 eV off, no better than no change), and oxynitrides, the interface's own dipole and the other properties are unchecked.", "properties": {"barrier for holes": {"bar": "missed, with an error in a change of 0.63 eV, where 0.5 was allowed and predicting no change gives 1.03", "least_change_taken_as_resolved": "0.65 eV"}}, "failed": {"barrier for electrons": "an error in a change of 1.63 eV, against a bar of 0.50 and 1.60 for predicting no change"}}, "known_limit": "Against 12 measured cases on GaN and SiC, ten of this method's conduction edges were within about 0.8 eV, as often high as low. MgO's was about 3 eV too low, and that of an oxide of Al and Ti 1.5 eV too high. So a change in the barrier for electrons between insulators was no better than predicting none.", "caveats": ["By our own rule, a cell is partly crystallised if its cations' strongest Bragg peak is over half a perfect crystal's. Glassy ones have 0.15 to 0.4 of it, and some lie between.", "The hybrid's gaps of these glasses can miss those of real films by about 2 eV either way. Silica's is 9.9 eV against a measured 8.9 (Afanas'ev and Stesmans, 2000), and MgO's barriers on GaN are 2.3 eV for holes and 0.1 for electrons, against a measured 1.2 and 2.8 (Supardan and colleagues, 2019)."], "quench_ps": 13.8, "partly_crystallised": false, "strongest_bragg_peak_of_the_cations": 0.316, "barriers_ev": {"electrons": 1.872, "holes": 0.929}, "r2scan_gap_at_one_k_point_ev": 2.335, "largest_force_left_ev_angstrom": 0.03, "structure_from_learned_potential": {"lattice_angstrom": [[9.567, 5.524, 0.0], [-9.567, 5.524, 0.0], [0.0, 0.0, 47.125]], "sites_fractional": [["Ga", 0.9977, 0.4942, 0.5939], ["Ga", 0.1679, 0.8324, 0.5877], ["Ga", 0.0011, 0.0007, 0.5968], ["Ga", 0.1681, 0.3313, 0.5952], ["Ga", 0.3367, 0.6622, 0.5968], ["Ga", 0.3332, 0.1659, 0.5963], ["Ga", 0.4984, 0.4968, 0.5959], ["Ga", 0.6676, 0.8298, 0.5955], ["Ga", 0.5005, 0.9962, 0.5938], ["Ga", 0.6632, 0.3254, 0.5957], ["Ga", 0.834, 0.6601, 0.5982], ["Ga", 0.8319, 0.1609, 0.5954], ["N", 0.1692, 0.6646, 0.5823], ["N", 0.3342, 0.0003, 0.581], ["N", 0.1673, 0.1639, 0.5819], ["N", 0.3331, 0.4974, 0.5815], ["N", 0.5, 0.8289, 0.5815], ["N", 0.4985, 0.3302, 0.5819], ["N", 0.6697, 0.6633, 0.583], ["N", 0.8342, 0.9956, 0.5816], ["N", 0.6669, 0.1626, 0.5814], ["N", 0.8304, 0.4946, 0.582], ["N", 0.9981, 0.8301, 0.583], ["N", 0.9998, 0.3287, 0.5813], ["Ga", 0.1676, 0.6646, 0.5396], ["Ga", 0.3353, 0.0024, 0.5392], ["Ga", 0.1668, 0.1664, 0.5406], ["Ga", 0.3335, 0.4995, 0.5404], ["Ga", 0.5002, 0.8323, 0.5403], ["Ga", 0.4999, 0.3332, 0.5406], ["Ga", 0.667, 0.6661, 0.541], ["Ga", 0.8333, 0.9996, 0.5405], ["Ga", 0.6676, 0.1669, 0.5401], ["Ga", 0.8322, 0.4993, 0.5406], ["Ga", 0.9971, 0.8329, 0.5401], ["Ga", 0.9999, 0.3319, 0.5402], ["N", 0.0, 0.5, 0.5267], ["N", 0.1667, 0.8333, 0.5267], ["N", 0.0, 0.0, 0.5267], ["N", 0.1667, 0.3333, 0.5267], ["N", 0.3333, 0.6667, 0.5267], ["N", 0.3333, 0.1667, 0.5267], ["N", 0.5, 0.5, 0.5267], ["N", 0.6667, 0.8333, 0.5267], ["N", 0.5, 0.0, 0.5267], ["N", 0.6667, 0.3333, 0.5267], ["N", 0.8333, 0.6667, 0.5267], ["N", 0.8333, 0.1667, 0.5267], ["Ga", 0.0, 0.5, 0.4852], ["Ga", 0.1667, 0.8333, 0.4852], ["Ga", 0.0, 0.0, 0.4852], ["Ga", 0.1667, 0.3333, 0.4852], ["Ga", 0.3333, 0.6667, 0.4852], ["Ga", 0.3333, 0.1667, 0.4852], ["Ga", 0.5, 0.5, 0.4852], ["Ga", 0.6667, 0.8333, 0.4852], ["Ga", 0.5, 0.0, 0.4852], ["Ga", 0.6667, 0.3333, 0.4852], ["Ga", 0.8333, 0.6667, 0.4852], ["Ga", 0.8333, 0.1667, 0.4852], ["N", 0.1667, 0.6667, 0.4716], ["N", 0.3333, 1.0, 0.4716], ["N", 0.1667, 0.1667, 0.4716], ["N", 0.3333, 0.5, 0.4716], ["N", 0.5, 0.8333, 0.4716], ["N", 0.5, 0.3333, 0.4716], ["N", 0.6667, 0.6667, 0.4716], ["N", 0.8333, 1.0, 0.4716], ["N", 0.6667, 0.1667, 0.4716], ["N", 0.8333, 0.5, 0.4716], ["N", 0.0, 0.8333, 0.4716], ["N", 1.0, 0.3333, 0.4716], ["Ga", 0.1667, 0.6667, 0.4301], ["Ga", 0.3333, 1.0, 0.4301], ["Ga", 0.1667, 0.1667, 0.4301], ["Ga", 0.3333, 0.5, 0.4301], ["Ga", 0.5, 0.8333, 0.4301], ["Ga", 0.5, 0.3333, 0.4301], ["Ga", 0.6667, 0.6667, 0.4301], ["Ga", 0.8333, 1.0, 0.4301], ["Ga", 0.6667, 0.1667, 0.4301], ["Ga", 0.8333, 0.5, 0.4301], ["Ga", 0.0, 0.8333, 0.4301], ["Ga", 1.0, 0.3333, 0.4301], ["N", 0.0, 0.5, 0.4165], ["N", 0.1667, 0.8333, 0.4165], ["N", 0.0, 0.0, 0.4165], ["N", 0.1667, 0.3333, 0.4165], ["N", 0.3333, 0.6667, 0.4165], ["N", 0.3333, 0.1667, 0.4165], ["N", 0.5, 0.5, 0.4165], ["N", 0.6667, 0.8333, 0.4165], ["N", 0.5, 0.0, 0.4165], ["N", 0.6667, 0.3333, 0.4165], ["N", 0.8333, 0.6667, 0.4165], ["N", 0.8333, 0.1667, 0.4165], ["Ga", 0.0, 0.5, 0.3749], ["Ga", 0.1667, 0.8333, 0.3749], ["Ga", 0.0, 0.0, 0.3749], ["Ga", 0.1667, 0.3333, 0.3749], ["Ga", 0.3333, 0.6667, 0.3749], ["Ga", 0.3333, 0.1667, 0.3749], ["Ga", 0.5, 0.5, 0.3749], ["Ga", 0.6667, 0.8333, 0.3749], ["Ga", 0.5, 0.0, 0.3749], ["Ga", 0.6667, 0.3333, 0.3749], ["Ga", 0.8333, 0.6667, 0.3749], ["Ga", 0.8333, 0.1667, 0.3749], ["N", 0.1667, 0.6667, 0.3614], ["N", 0.3333, 1.0, 0.3614], ["N", 0.1667, 0.1667, 0.3614], ["N", 0.3333, 0.5, 0.3614], ["N", 0.5, 0.8333, 0.3614], ["N", 0.5, 0.3333, 0.3614], ["N", 0.6667, 0.6667, 0.3614], ["N", 0.8333, 1.0, 0.3614], ["N", 0.6667, 0.1667, 0.3614], ["N", 0.8333, 0.5, 0.3614], ["N", 0.0, 0.8333, 0.3614], ["N", 1.0, 0.3333, 0.3614], ["H", 0.3333, 1.0, 0.3397], ["H", 0.1667, 0.1667, 0.3397], ["H", 0.3333, 0.5, 0.3397], ["H", 0.5, 0.8333, 0.3397], ["H", 0.6667, 0.6667, 0.3397], ["H", 0.6667, 0.1667, 0.3397], ["H", 0.8333, 0.5, 0.3397], ["H", 0.0, 0.8333, 0.3397], ["H", 1.0, 0.3333, 0.3397], ["Ga", 0.0029, 0.5066, 0.001], ["Ga", 0.1713, 0.8397, 0.9999], ["Ga", 0.0042, 0.0083, 0.9997], ["Ga", 0.1689, 0.3386, 0.0006], ["Ga", 0.3367, 0.6742, 0.9999], ["Ga", 0.3371, 0.174, 0.0006], ["Ga", 0.5041, 0.5073, 0.0004], ["Ga", 0.6693, 0.8413, 0.9995], ["Ga", 0.5026, 0.006, 0.9994], ["Ga", 0.6698, 0.3408, 0.0008], ["Ga", 0.8372, 0.6743, 0.0012], ["Ga", 0.8363, 0.1719, 0.9992], ["N", 0.1699, 0.672, 0.0141], ["N", 0.3369, 0.0064, 0.0135], ["N", 0.1699, 0.1728, 0.0139], ["N", 0.3362, 0.5062, 0.0135], ["N", 0.5026, 0.8398, 0.0135], ["N", 0.5042, 0.3412, 0.0143], ["N", 0.6697, 0.6744, 0.0137], ["N", 0.8356, 0.0062, 0.0135], ["N", 0.6697, 0.1722, 0.0132], ["N", 0.8365, 0.5067, 0.0142], ["N", 0.0047, 0.8413, 0.0135], ["N", 0.0017, 0.3379, 0.0136], ["Ga", 0.1674, 0.6674, 0.0552], ["Ga", 0.334, 0.0007, 0.0549], ["Ga", 0.167, 0.1672, 0.0551], ["Ga", 0.3338, 0.5008, 0.0549], ["Ga", 0.5005, 0.8342, 0.0549], ["Ga", 0.5006, 0.3344, 0.0553], ["Ga", 0.667, 0.6678, 0.0551], ["Ga", 0.8336, 0.0008, 0.0548], ["Ga", 0.6672, 0.167, 0.0547], ["Ga", 0.8337, 0.5007, 0.0554], ["Ga", 0.0011, 0.8347, 0.0549], ["Ga", 0.9999, 0.3335, 0.055], ["N", 0.0, 0.5, 0.0687], ["N", 0.1667, 0.8333, 0.0687], ["N", 0.0, 0.0, 0.0687], ["N", 0.1667, 0.3333, 0.0687], ["N", 0.3333, 0.6667, 0.0687], ["N", 0.3333, 0.1667, 0.0687], ["N", 0.5, 0.5, 0.0687], ["N", 0.6667, 0.8333, 0.0687], ["N", 0.5, 0.0, 0.0687], ["N", 0.6667, 0.3333, 0.0687], ["N", 0.8333, 0.6667, 0.0687], ["N", 0.8333, 0.1667, 0.0687], ["Ga", 0.0, 0.5, 0.1102], ["Ga", 0.1667, 0.8333, 0.1102], ["Ga", 0.0, 0.0, 0.1102], ["Ga", 0.1667, 0.3333, 0.1102], ["Ga", 0.3333, 0.6667, 0.1102], ["Ga", 0.3333, 0.1667, 0.1102], ["Ga", 0.5, 0.5, 0.1102], ["Ga", 0.6667, 0.8333, 0.1102], ["Ga", 0.5, 0.0, 0.1102], ["Ga", 0.6667, 0.3333, 0.1102], ["Ga", 0.8333, 0.6667, 0.1102], ["Ga", 0.8333, 0.1667, 0.1102], ["N", 0.1667, 0.6667, 0.1238], ["N", 0.3333, 1.0, 0.1238], ["N", 0.1667, 0.1667, 0.1238], ["N", 0.3333, 0.5, 0.1238], ["N", 0.5, 0.8333, 0.1238], ["N", 0.5, 0.3333, 0.1238], ["N", 0.6667, 0.6667, 0.1238], ["N", 0.8333, 1.0, 0.1238], ["N", 0.6667, 0.1667, 0.1238], ["N", 0.8333, 0.5, 0.1238], ["N", 0.0, 0.8333, 0.1238], ["N", 1.0, 0.3333, 0.1238], ["Ga", 0.1667, 0.6667, 0.1653], ["Ga", 0.3333, 1.0, 0.1653], ["Ga", 0.1667, 0.1667, 0.1653], ["Ga", 0.3333, 0.5, 0.1653], ["Ga", 0.5, 0.8333, 0.1653], ["Ga", 0.5, 0.3333, 0.1653], ["Ga", 0.6667, 0.6667, 0.1653], ["Ga", 0.8333, 1.0, 0.1653], ["Ga", 0.6667, 0.1667, 0.1653], ["Ga", 0.8333, 0.5, 0.1653], ["Ga", 0.0, 0.8333, 0.1653], ["Ga", 1.0, 0.3333, 0.1653], ["N", 0.0, 0.5, 0.1789], ["N", 0.1667, 0.8333, 0.1789], ["N", 0.0, 0.0, 0.1789], ["N", 0.1667, 0.3333, 0.1789], ["N", 0.3333, 0.6667, 0.1789], ["N", 0.3333, 0.1667, 0.1789], ["N", 0.5, 0.5, 0.1789], ["N", 0.6667, 0.8333, 0.1789], ["N", 0.5, 0.0, 0.1789], ["N", 0.6667, 0.3333, 0.1789], ["N", 0.8333, 0.6667, 0.1789], ["N", 0.8333, 0.1667, 0.1789], ["Ga", 0.0, 0.5, 0.2205], ["Ga", 0.1667, 0.8333, 0.2205], ["Ga", 0.0, 0.0, 0.2205], ["Ga", 0.1667, 0.3333, 0.2205], ["Ga", 0.3333, 0.6667, 0.2205], ["Ga", 0.3333, 0.1667, 0.2205], ["Ga", 0.5, 0.5, 0.2205], ["Ga", 0.6667, 0.8333, 0.2205], ["Ga", 0.5, 0.0, 0.2205], ["Ga", 0.6667, 0.3333, 0.2205], ["Ga", 0.8333, 0.6667, 0.2205], ["Ga", 0.8333, 0.1667, 0.2205], ["N", 0.1667, 0.6667, 0.234], ["N", 0.3333, 1.0, 0.234], ["N", 0.1667, 0.1667, 0.234], ["N", 0.3333, 0.5, 0.234], ["N", 0.5, 0.8333, 0.234], ["N", 0.5, 0.3333, 0.234], ["N", 0.6667, 0.6667, 0.234], ["N", 0.8333, 1.0, 0.234], ["N", 0.6667, 0.1667, 0.234], ["N", 0.8333, 0.5, 0.234], ["N", 0.0, 0.8333, 0.234], ["N", 1.0, 0.3333, 0.234], ["H", 0.3333, 1.0, 0.2557], ["H", 0.1667, 0.1667, 0.2557], ["H", 0.3333, 0.5, 0.2557], ["H", 0.5, 0.8333, 0.2557], ["H", 0.6667, 0.6667, 0.2557], ["H", 0.6667, 0.1667, 0.2557], ["H", 0.8333, 0.5, 0.2557], ["H", 0.0, 0.8333, 0.2557], ["H", 1.0, 0.3333, 0.2557], ["Y", 0.2314, 0.4055, 0.8767], ["Sc", 0.3337, 0.8539, 0.9326], ["O", 0.163, 0.5331, 0.8543], ["O", 0.9264, 0.6529, 0.7958], ["O", 0.0701, 0.9344, 0.8576], ["O", 0.4491, 0.2341, 0.8576], ["Y", 0.8481, 0.0587, 0.7224], ["O", 0.6696, 0.8512, 0.9601], ["O", 0.0631, 0.1589, 0.7423], ["O", 0.2079, 0.5703, 0.7875], ["O", 0.3618, 0.6632, 0.6355], ["O", 0.0186, 0.366, 0.9118], ["Sc", 0.173, 0.5202, 0.9388], ["Sc", 0.0108, 0.6964, 0.9376], ["Y", 0.2448, 0.0921, 0.8819], ["O", 0.3504, 0.0231, 0.9128], ["O", 0.6909, 0.5568, 0.8623], ["O", 0.1557, 0.6702, 0.9144], ["Sc", 0.836, 0.9884, 0.6582], ["Sc", 0.1333, 0.3247, 0.711], ["O", 0.1705, 0.3457, 0.9609], ["Sc", 0.8699, 0.4299, 0.7245], ["O", 0.23, 0.8011, 0.8106], ["Sc", 0.5097, 0.6896, 0.9339], ["O", 0.0837, 0.9855, 0.7993], ["O", 0.2474, 0.4894, 0.7352], ["Sc", 0.8447, 0.8596, 0.9374], ["Sc", 0.6942, 0.7275, 0.7169], ["Sc", 0.203, 0.6336, 0.7109], ["O", 0.5698, 0.5614, 0.6917], ["Y", 0.4248, 0.6459, 0.7634], ["O", 0.8555, 0.7309, 0.7374], ["Sc", 0.1659, 0.7325, 0.7688], ["O", 0.6692, 0.8437, 0.6347], ["O", 0.5027, 0.8489, 0.9156], ["O", 0.906, 0.2752, 0.7348], ["O", 0.9656, 0.6679, 0.8534], ["O", 0.0443, 0.5878, 0.7409], ["O", 0.7918, 0.3811, 0.8551], ["Sc", 0.4816, 0.1385, 0.6568], ["O", 0.8404, 0.6823, 0.9617], ["O", 0.4835, 0.7113, 0.8082], ["O", 0.838, 0.5105, 0.9144], ["O", 0.8432, 0.0188, 0.9151], ["Sc", 0.5076, 0.8467, 0.654], ["O", 0.4793, 0.9839, 0.6326], ["O", 0.9459, 0.1932, 0.8054], ["O", 0.1786, 0.9279, 0.7436], ["O", 0.5105, 0.5195, 0.9607], ["O", 0.8285, 0.4776, 0.6859], ["Sc", 0.01, 0.1776, 0.9342], ["Sc", 0.7986, 0.5276, 0.8299], ["O", 0.8404, 0.1837, 0.9593], ["Sc", 0.3424, 0.3477, 0.9386], ["O", 0.1715, 0.3305, 0.6347], ["O", 0.7039, 0.4226, 0.7441], ["Sc", 0.6249, 0.3509, 0.8787], ["Sc", 0.8713, 0.7623, 0.8749], ["Y", 0.0747, 0.3351, 0.7756], ["O", 0.6702, 0.1967, 0.9149], ["O", 0.6706, 0.9685, 0.6855], ["Y", 0.387, 0.3352, 0.824], ["Sc", 0.3347, 0.0732, 0.7144], ["O", 0.2481, 0.2926, 0.7882], ["Sc", 0.4969, 0.1759, 0.9378], ["O", 0.8483, 0.6392, 0.6371], ["Sc", 0.2897, 0.6591, 0.8235], ["O", 0.8429, 0.1568, 0.6344], ["Sc", 0.1856, 0.1127, 0.7658], ["Sc", 0.1758, 0.1596, 0.6595], ["O", 0.5149, 0.3528, 0.9153], ["Sc", 0.3852, 0.5248, 0.664], ["Sc", 0.0041, 0.3244, 0.6527], ["O", 0.4116, 0.5116, 0.8483], ["O", 0.1755, 0.8297, 0.9612], ["Y", 0.9866, 0.0593, 0.83], ["O", 0.4971, 0.4941, 0.6348], ["O", 0.6768, 0.3527, 0.9615], ["O", 0.3399, 0.6811, 0.9604], ["O", 0.0064, 0.0109, 0.6359], ["O", 0.0095, 0.4895, 0.6324], ["O", 0.2817, 0.3429, 0.6853], ["Sc", 0.5044, 0.8864, 0.7142], ["O", 0.1885, 0.2203, 0.9102], ["O", 0.1047, 0.7395, 0.6906], ["Sc", 0.7542, 0.5911, 0.768], ["O", 0.0026, 0.5107, 0.9615], ["O", 0.3749, 0.2192, 0.7439], ["O", 0.358, 0.2034, 0.9623], ["O", 0.5728, 0.5758, 0.7491], ["O", 0.6809, 0.6892, 0.916], ["O", 0.6304, 0.5237, 0.807], ["Sc", 0.5188, 0.393, 0.7247], ["Sc", 0.069, 0.822, 0.8221], ["O", 0.3365, 0.5142, 0.9167], ["O", 0.4384, 0.9987, 0.6924], ["O", 0.9851, 0.1705, 0.6825], ["O", 0.4069, 0.713, 0.6901], ["O", 0.6406, 0.8577, 0.7387], ["O", 0.0863, 0.4618, 0.6872], ["O", 0.6325, 0.2972, 0.6343], ["O", 0.506, 0.2716, 0.6902], ["O", 0.9946, 0.0234, 0.9611], ["O", 0.1737, 0.037, 0.6914], ["Sc", 0.6768, 0.5258, 0.9366], ["O", 0.8653, 0.8882, 0.6958], ["Sc", 0.671, 0.0182, 0.9315], ["Sc", 0.8335, 0.3459, 0.9378], ["Sc", 0.0291, 0.8508, 0.7114], ["O", 0.7939, 0.8321, 0.8433], ["O", 0.9746, 0.8233, 0.9125], ["Y", 0.6543, 0.4722, 0.6605], ["Y", 0.9912, 0.5143, 0.8792], ["Sc", 0.6051, 0.6598, 0.8338], ["O", 0.3244, 0.1468, 0.6356], ["Sc", 0.9826, 0.6044, 0.6615], ["O", 0.5037, 0.0134, 0.9598], ["O", 0.3389, 0.7785, 0.7437], ["O", 0.1893, 0.2248, 0.8505]]}, "structure_after_r2scan": {"lattice_angstrom": [[9.567, 5.524, 0.0], [-9.567, 5.524, 0.0], [0.0, 0.0, 47.125]], "sites_fractional": [["Ga", 0.9967, 0.4917, 0.5939], ["Ga", 0.1677, 0.831, 0.5884], ["Ga", 0.9998, 0.9984, 0.5969], ["Ga", 0.1675, 0.3293, 0.5955], ["Ga", 0.3361, 0.66, 0.5969], ["Ga", 0.3321, 0.1636, 0.5965], ["Ga", 0.4973, 0.4944, 0.596], ["Ga", 0.6667, 0.8282, 0.5955], ["Ga", 0.4996, 0.9938, 0.5941], ["Ga", 0.6616, 0.3224, 0.596], ["Ga", 0.8325, 0.6571, 0.5983], ["Ga", 0.8311, 0.1586, 0.5955], ["N", 0.1683, 0.6628, 0.5824], ["N", 0.3338, 0.9986, 0.5811], ["N", 0.1664, 0.1619, 0.5821], ["N", 0.3324, 0.4953, 0.5815], ["N", 0.4992, 0.827, 0.5814], ["N", 0.4976, 0.328, 0.5819], ["N", 0.6686, 0.6613, 0.5831], ["N", 0.8334, 0.9937, 0.5816], ["N", 0.666, 0.1602, 0.5814], ["N", 0.8292, 0.492, 0.5821], ["N", 0.9973, 0.8279, 0.5831], ["N", 0.9994, 0.3266, 0.5814], ["Ga", 0.1676, 0.6645, 0.5399], ["Ga", 0.3353, 0.0023, 0.5395], ["Ga", 0.1668, 0.1664, 0.5408], ["Ga", 0.3333, 0.4992, 0.5405], ["Ga", 0.5002, 0.8322, 0.5404], ["Ga", 0.4997, 0.333, 0.5408], ["Ga", 0.6669, 0.6658, 0.5412], ["Ga", 0.8332, 0.9994, 0.5406], ["Ga", 0.6674, 0.1666, 0.5403], ["Ga", 0.8319, 0.4989, 0.5408], ["Ga", 0.9971, 0.8327, 0.5404], ["Ga", 1.0, 0.3316, 0.5403], ["N", 0.0, 0.5, 0.5267], ["N", 0.1667, 0.8333, 0.5267], ["N", 0.0, 0.0, 0.5267], ["N", 0.1667, 0.3333, 0.5267], ["N", 0.3333, 0.6667, 0.5267], ["N", 0.3333, 0.1667, 0.5267], ["N", 0.5, 0.5, 0.5267], ["N", 0.6667, 0.8333, 0.5267], ["N", 0.5, 0.0, 0.5267], ["N", 0.6667, 0.3333, 0.5267], ["N", 0.8333, 0.6667, 0.5267], ["N", 0.8333, 0.1667, 0.5267], ["Ga", 0.0, 0.5, 0.4852], ["Ga", 0.1667, 0.8333, 0.4852], ["Ga", 0.0, 0.0, 0.4852], ["Ga", 0.1667, 0.3333, 0.4852], ["Ga", 0.3333, 0.6667, 0.4852], ["Ga", 0.3333, 0.1667, 0.4852], ["Ga", 0.5, 0.5, 0.4852], ["Ga", 0.6667, 0.8333, 0.4852], ["Ga", 0.5, 0.0, 0.4852], ["Ga", 0.6667, 0.3333, 0.4852], ["Ga", 0.8333, 0.6667, 0.4852], ["Ga", 0.8333, 0.1667, 0.4852], ["N", 0.1667, 0.6667, 0.4716], ["N", 0.3333, 1.0, 0.4716], ["N", 0.1667, 0.1667, 0.4716], ["N", 0.3333, 0.5, 0.4716], ["N", 0.5, 0.8333, 0.4716], ["N", 0.5, 0.3333, 0.4716], ["N", 0.6667, 0.6667, 0.4716], ["N", 0.8333, 1.0, 0.4716], ["N", 0.6667, 0.1667, 0.4716], ["N", 0.8333, 0.5, 0.4716], ["N", 0.0, 0.8333, 0.4716], ["N", 1.0, 0.3333, 0.4716], ["Ga", 0.1667, 0.6667, 0.4301], ["Ga", 0.3333, 1.0, 0.4301], ["Ga", 0.1667, 0.1667, 0.4301], ["Ga", 0.3333, 0.5, 0.4301], ["Ga", 0.5, 0.8333, 0.4301], ["Ga", 0.5, 0.3333, 0.4301], ["Ga", 0.6667, 0.6667, 0.4301], ["Ga", 0.8333, 1.0, 0.4301], ["Ga", 0.6667, 0.1667, 0.4301], ["Ga", 0.8333, 0.5, 0.4301], ["Ga", 0.0, 0.8333, 0.4301], ["Ga", 1.0, 0.3333, 0.4301], ["N", 0.0, 0.5, 0.4165], ["N", 0.1667, 0.8333, 0.4165], ["N", 0.0, 0.0, 0.4165], ["N", 0.1667, 0.3333, 0.4165], ["N", 0.3333, 0.6667, 0.4165], ["N", 0.3333, 0.1667, 0.4165], ["N", 0.5, 0.5, 0.4165], ["N", 0.6667, 0.8333, 0.4165], ["N", 0.5, 0.0, 0.4165], ["N", 0.6667, 0.3333, 0.4165], ["N", 0.8333, 0.6667, 0.4165], ["N", 0.8333, 0.1667, 0.4165], ["Ga", 0.0, 0.5, 0.3749], ["Ga", 0.1667, 0.8333, 0.3749], ["Ga", 0.0, 0.0, 0.3749], ["Ga", 0.1667, 0.3333, 0.3749], ["Ga", 0.3333, 0.6667, 0.3749], ["Ga", 0.3333, 0.1667, 0.3749], ["Ga", 0.5, 0.5, 0.3749], ["Ga", 0.6667, 0.8333, 0.3749], ["Ga", 0.5, 0.0, 0.3749], ["Ga", 0.6667, 0.3333, 0.3749], ["Ga", 0.8333, 0.6667, 0.3749], ["Ga", 0.8333, 0.1667, 0.3749], ["N", 0.1667, 0.6667, 0.3614], ["N", 0.3333, 1.0, 0.3614], ["N", 0.1667, 0.1667, 0.3614], ["N", 0.3333, 0.5, 0.3614], ["N", 0.5, 0.8333, 0.3614], ["N", 0.5, 0.3333, 0.3614], ["N", 0.6667, 0.6667, 0.3614], ["N", 0.8333, 1.0, 0.3614], ["N", 0.6667, 0.1667, 0.3614], ["N", 0.8333, 0.5, 0.3614], ["N", 0.0, 0.8333, 0.3614], ["N", 1.0, 0.3333, 0.3614], ["H", 0.3333, 1.0, 0.3397], ["H", 0.1667, 0.1667, 0.3397], ["H", 0.3333, 0.5, 0.3397], ["H", 0.5, 0.8333, 0.3397], ["H", 0.6667, 0.6667, 0.3397], ["H", 0.6667, 0.1667, 0.3397], ["H", 0.8333, 0.5, 0.3397], ["H", 0.0, 0.8333, 0.3397], ["H", 1.0, 0.3333, 0.3397], ["Ga", 0.0004, 0.5053, 0.0008], ["Ga", 0.1685, 0.8381, 0.9997], ["Ga", 0.0015, 0.007, 0.9996], ["Ga", 0.1664, 0.3375, 0.0004], ["Ga", 0.3341, 0.6726, 0.9996], ["Ga", 0.3343, 0.173, 0.0006], ["Ga", 0.5015, 0.5062, 0.0001], ["Ga", 0.6666, 0.8397, 0.9993], ["Ga", 0.4998, 0.0044, 0.9993], ["Ga", 0.6672, 0.3396, 0.0008], ["Ga", 0.8346, 0.6729, 0.001], ["Ga", 0.8334, 0.1707, 0.9992], ["N", 0.1678, 0.6707, 0.0138], ["N", 0.3344, 0.0052, 0.0133], ["N", 0.1673, 0.1718, 0.0138], ["N", 0.334, 0.5051, 0.0132], ["N", 0.5002, 0.8385, 0.0132], ["N", 0.5019, 0.3404, 0.0142], ["N", 0.6673, 0.6733, 0.0135], ["N", 0.8329, 0.0049, 0.0134], ["N", 0.667, 0.171, 0.0131], ["N", 0.8344, 0.5057, 0.014], ["N", 0.0023, 0.8401, 0.0133], ["N", 0.9993, 0.3368, 0.0134], ["Ga", 0.1671, 0.6673, 0.055], ["Ga", 0.3336, 0.0005, 0.0548], ["Ga", 0.1666, 0.1671, 0.055], ["Ga", 0.3335, 0.5008, 0.0548], ["Ga", 0.5001, 0.834, 0.0547], ["Ga", 0.5003, 0.3344, 0.0552], ["Ga", 0.6666, 0.6677, 0.0549], ["Ga", 0.8331, 0.0006, 0.0547], ["Ga", 0.6667, 0.1669, 0.0547], ["Ga", 0.8335, 0.5007, 0.0553], ["Ga", 0.0007, 0.8346, 0.0548], ["Ga", 0.9997, 0.3334, 0.0549], ["N", 0.0, 0.5, 0.0687], ["N", 0.1667, 0.8333, 0.0687], ["N", 0.0, 0.0, 0.0687], ["N", 0.1667, 0.3333, 0.0687], ["N", 0.3333, 0.6667, 0.0687], ["N", 0.3333, 0.1667, 0.0687], ["N", 0.5, 0.5, 0.0687], ["N", 0.6667, 0.8333, 0.0687], ["N", 0.5, 0.0, 0.0687], ["N", 0.6667, 0.3333, 0.0687], ["N", 0.8333, 0.6667, 0.0687], ["N", 0.8333, 0.1667, 0.0687], ["Ga", 0.0, 0.5, 0.1102], ["Ga", 0.1667, 0.8333, 0.1102], ["Ga", 0.0, 0.0, 0.1102], ["Ga", 0.1667, 0.3333, 0.1102], ["Ga", 0.3333, 0.6667, 0.1102], ["Ga", 0.3333, 0.1667, 0.1102], ["Ga", 0.5, 0.5, 0.1102], ["Ga", 0.6667, 0.8333, 0.1102], ["Ga", 0.5, 0.0, 0.1102], ["Ga", 0.6667, 0.3333, 0.1102], ["Ga", 0.8333, 0.6667, 0.1102], ["Ga", 0.8333, 0.1667, 0.1102], ["N", 0.1667, 0.6667, 0.1238], ["N", 0.3333, 1.0, 0.1238], ["N", 0.1667, 0.1667, 0.1238], ["N", 0.3333, 0.5, 0.1238], ["N", 0.5, 0.8333, 0.1238], ["N", 0.5, 0.3333, 0.1238], ["N", 0.6667, 0.6667, 0.1238], ["N", 0.8333, 1.0, 0.1238], ["N", 0.6667, 0.1667, 0.1238], ["N", 0.8333, 0.5, 0.1238], ["N", 0.0, 0.8333, 0.1238], ["N", 1.0, 0.3333, 0.1238], ["Ga", 0.1667, 0.6667, 0.1653], ["Ga", 0.3333, 1.0, 0.1653], ["Ga", 0.1667, 0.1667, 0.1653], ["Ga", 0.3333, 0.5, 0.1653], ["Ga", 0.5, 0.8333, 0.1653], ["Ga", 0.5, 0.3333, 0.1653], ["Ga", 0.6667, 0.6667, 0.1653], ["Ga", 0.8333, 1.0, 0.1653], ["Ga", 0.6667, 0.1667, 0.1653], ["Ga", 0.8333, 0.5, 0.1653], ["Ga", 0.0, 0.8333, 0.1653], ["Ga", 1.0, 0.3333, 0.1653], ["N", 0.0, 0.5, 0.1789], ["N", 0.1667, 0.8333, 0.1789], ["N", 0.0, 0.0, 0.1789], ["N", 0.1667, 0.3333, 0.1789], ["N", 0.3333, 0.6667, 0.1789], ["N", 0.3333, 0.1667, 0.1789], ["N", 0.5, 0.5, 0.1789], ["N", 0.6667, 0.8333, 0.1789], ["N", 0.5, 0.0, 0.1789], ["N", 0.6667, 0.3333, 0.1789], ["N", 0.8333, 0.6667, 0.1789], ["N", 0.8333, 0.1667, 0.1789], ["Ga", 0.0, 0.5, 0.2205], ["Ga", 0.1667, 0.8333, 0.2205], ["Ga", 0.0, 0.0, 0.2205], ["Ga", 0.1667, 0.3333, 0.2205], ["Ga", 0.3333, 0.6667, 0.2205], ["Ga", 0.3333, 0.1667, 0.2205], ["Ga", 0.5, 0.5, 0.2205], ["Ga", 0.6667, 0.8333, 0.2205], ["Ga", 0.5, 0.0, 0.2205], ["Ga", 0.6667, 0.3333, 0.2205], ["Ga", 0.8333, 0.6667, 0.2205], ["Ga", 0.8333, 0.1667, 0.2205], ["N", 0.1667, 0.6667, 0.234], ["N", 0.3333, 1.0, 0.234], ["N", 0.1667, 0.1667, 0.234], ["N", 0.3333, 0.5, 0.234], ["N", 0.5, 0.8333, 0.234], ["N", 0.5, 0.3333, 0.234], ["N", 0.6667, 0.6667, 0.234], ["N", 0.8333, 1.0, 0.234], ["N", 0.6667, 0.1667, 0.234], ["N", 0.8333, 0.5, 0.234], ["N", 0.0, 0.8333, 0.234], ["N", 1.0, 0.3333, 0.234], ["H", 0.3333, 1.0, 0.2557], ["H", 0.1667, 0.1667, 0.2557], ["H", 0.3333, 0.5, 0.2557], ["H", 0.5, 0.8333, 0.2557], ["H", 0.6667, 0.6667, 0.2557], ["H", 0.6667, 0.1667, 0.2557], ["H", 0.8333, 0.5, 0.2557], ["H", 0.0, 0.8333, 0.2557], ["H", 1.0, 0.3333, 0.2557], ["Y", 0.2175, 0.395, 0.8765], ["Sc", 0.3271, 0.8497, 0.9322], ["O", 0.1489, 0.5231, 0.8541], ["O", 0.9049, 0.6388, 0.7964], ["O", 0.0529, 0.9222, 0.8574], ["O", 0.4325, 0.2196, 0.8582], ["Y", 0.8384, 0.0499, 0.7227], ["O", 0.6637, 0.8473, 0.9597], ["O", 0.0532, 0.1484, 0.742], ["O", 0.1967, 0.5593, 0.7872], ["O", 0.3594, 0.6576, 0.6354], ["O", 0.0097, 0.3618, 0.912], ["Sc", 0.1675, 0.5177, 0.9383], ["Sc", 0.005, 0.694, 0.9373], ["Y", 0.2252, 0.0779, 0.8823], ["O", 0.3425, 0.0188, 0.9128], ["O", 0.6708, 0.5406, 0.8626], ["O", 0.1493, 0.6666, 0.9141], ["Sc", 0.8311, 0.982, 0.6586], ["Sc", 0.1229, 0.3152, 0.7113], ["O", 0.1657, 0.3443, 0.9607], ["Sc", 0.8599, 0.4217, 0.7247], ["O", 0.2113, 0.7866, 0.8103], ["Sc", 0.5044, 0.6858, 0.9332], ["O", 0.067, 0.9722, 0.7991], ["O", 0.2356, 0.4809, 0.7351], ["Sc", 0.8406, 0.8579, 0.9374], ["Sc", 0.6831, 0.7172, 0.7168], ["Sc", 0.1942, 0.6247, 0.711], ["O", 0.5606, 0.5516, 0.6912], ["Y", 0.4117, 0.6337, 0.7637], ["O", 0.8426, 0.7157, 0.7369], ["Sc", 0.157, 0.7269, 0.7683], ["O", 0.6656, 0.8409, 0.6345], ["O", 0.4976, 0.8461, 0.9152], ["O", 0.9006, 0.2686, 0.7344], ["O", 0.9453, 0.6553, 0.8538], ["O", 0.0344, 0.5812, 0.7407], ["O", 0.7779, 0.3692, 0.8554], ["Sc", 0.4748, 0.1302, 0.6572], ["O", 0.8347, 0.6799, 0.9615], ["O", 0.4702, 0.7011, 0.808], ["O", 0.8319, 0.5084, 0.9145], ["O", 0.8371, 0.0167, 0.9152], ["Sc", 0.503, 0.8406, 0.6544], ["O", 0.4748, 0.977, 0.6326], ["O", 0.9342, 0.1786, 0.8043], ["O", 0.1658, 0.9144, 0.7436], ["O", 0.5055, 0.5179, 0.9603], ["O", 0.8227, 0.4716, 0.686], ["Sc", 0.0035, 0.1756, 0.9345], ["Sc", 0.7794, 0.5141, 0.8304], ["O", 0.8335, 0.1809, 0.9593], ["Sc", 0.3361, 0.3446, 0.9382], ["O", 0.169, 0.3262, 0.6349], ["O", 0.6907, 0.4104, 0.7439], ["Sc", 0.6094, 0.3336, 0.8791], ["Sc", 0.8475, 0.7454, 0.8759], ["Y", 0.0641, 0.3253, 0.7755], ["O", 0.6622, 0.1946, 0.9145], ["O", 0.6639, 0.9615, 0.6855], ["Y", 0.371, 0.3195, 0.8244], ["Sc", 0.3216, 0.057, 0.7149], ["O", 0.2375, 0.2824, 0.7878], ["Sc", 0.4882, 0.1711, 0.9379], ["O", 0.8433, 0.6315, 0.6369], ["Sc", 0.276, 0.6486, 0.8234], ["O", 0.84, 0.1525, 0.6342], ["Sc", 0.1727, 0.1014, 0.766], ["Sc", 0.1704, 0.152, 0.66], ["O", 0.5076, 0.3484, 0.9157], ["Sc", 0.3795, 0.5164, 0.6642], ["Sc", 0.0001, 0.3183, 0.6528], ["O", 0.3932, 0.4973, 0.8474], ["O", 0.1701, 0.8259, 0.961], ["Y", 0.9688, 0.0445, 0.8301], ["O", 0.4922, 0.4863, 0.6348], ["O", 0.6711, 0.3502, 0.9614], ["O", 0.3353, 0.6777, 0.96], ["O", 0.0015, 0.0059, 0.6357], ["O", 0.0059, 0.483, 0.6323], ["O", 0.2739, 0.3346, 0.6857], ["Sc", 0.4958, 0.8766, 0.7144], ["O", 0.1799, 0.2161, 0.9103], ["O", 0.0988, 0.7321, 0.6903], ["Sc", 0.7377, 0.5774, 0.7681], ["O", 0.997, 0.5075, 0.9612], ["O", 0.362, 0.2057, 0.7434], ["O", 0.3513, 0.201, 0.9623], ["O", 0.5597, 0.565, 0.7486], ["O", 0.6782, 0.6869, 0.9149], ["O", 0.6112, 0.5096, 0.807], ["Sc", 0.5055, 0.3806, 0.7244], ["Sc", 0.049, 0.807, 0.8223], ["O", 0.3299, 0.5108, 0.9159], ["O", 0.4301, 0.9886, 0.6922], ["O", 0.9787, 0.1625, 0.6823], ["O", 0.4005, 0.7038, 0.6903], ["O", 0.6342, 0.8508, 0.7385], ["O", 0.077, 0.4538, 0.6872], ["O", 0.6266, 0.2898, 0.6342], ["O", 0.4986, 0.2642, 0.6897], ["O", 0.9897, 0.0212, 0.9611], ["O", 0.1641, 0.026, 0.6913], ["Sc", 0.6708, 0.5214, 0.9364], ["O", 0.8562, 0.8794, 0.6959], ["Sc", 0.6646, 0.0154, 0.9312], ["Sc", 0.8275, 0.343, 0.9377], ["Sc", 0.0168, 0.8381, 0.7114], ["O", 0.7767, 0.8161, 0.8436], ["O", 0.9682, 0.8201, 0.9122], ["Y", 0.6479, 0.4634, 0.6608], ["Y", 0.9789, 0.5068, 0.8789], ["Sc", 0.5871, 0.6459, 0.8336], ["O", 0.3188, 0.1402, 0.6356], ["Sc", 0.9769, 0.5959, 0.6615], ["O", 0.4984, 0.0104, 0.9596], ["O", 0.3303, 0.7702, 0.7435], ["O", 0.1729, 0.212, 0.8505]]}, "definitions": "The barrier for holes is the channel's valence edge less the insulator's, and that for electrons is the insulator's conduction edge less the channel's. By our own rule, the glass's valence edge passes over one filled level for every 20 anions, which in oxides usually puts it 0.2 to 0.7 eV under the highest, and with nitrogen can put it further. Its conduction edge passes over up to as many empty levels that are spread over fewer than ten atoms.", "run_times": ["r²SCAN and HSE06 on the channel's crystal (4 atoms): 11 s on 16 vCPUs (Intel Xeon).", "melt, quench and vibrations of the glass with PET-MAD, 6 runs (100 atoms): 1,062 to 2,041 s each on 4 vCPUs (AMD EPYC, Intel Xeon).", "r²SCAN relaxation of the glass in the DFT code, 6 runs (100 atoms): 71 to 405 s each on 16 vCPUs (AMD EPYC, Intel Xeon).", "levels of the glass in the DFT code, once with HSE06 and twice with dielectric-dependent PBE0, 6 runs (100 atoms): 217 to 459 s each on 16 vCPUs (AMD EPYC, Intel Xeon).", "melt and quench of the insulator on the channel with PET-MAD, 10 runs (287 atoms): 608 to 1,584 s each on 16 vCPUs (AMD EPYC, Intel Xeon).", "r²SCAN relaxation of the stack in the DFT code, 10 runs (377 atoms): 322 to 886 s each on 16 vCPUs (AMD EPYC, Intel Xeon)."]}